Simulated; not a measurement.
{"formula": "Rb3Pm2TmTe6", "space_group": "C2/m", "property": "relaxed structure and formation energy", "method": {"name": "r²SCAN+rVV10", "program": "our DFT code"}, "notes": ["A learned potential took the relaxation's first steps, and DFT finished it. No distortion of lower symmetry was looked for, except any that an order of spins or orbitals brings, so the crystal may be unstable against one.", "The hull is built from a list of measured and predicted phases of these elements, in the same method. Most of those were relaxed by a learned potential and then loosely by DFT, which in a few left the potential's cell as it was.", "The density takes Pm's mass number as 145.", "A label such as Rb1 counts that element's sites, in the structure's order.", "The formation energy is relative to bcc Rb, double hcp Pm, hcp Tm (taken without spin, though weak 5d moments would lower that metal by about 25 meV per atom in r²SCAN with 4f frozen) and trigonal Te.", "Our list of phases has no other structure of this formula, so none was compared.", "Pm and Tm are calculated as trivalent, with their 4f electrons held in the core, so those moments and levels are left out. Their PAW files are pslibrary's, regenerated with an added f projector that was set by agreement with VASP.", "Holding 4f in the core leaves false steps in formation energy from one lanthanide to the next. The energy above the hull mostly cancels these steps. A frozen 4f shell overstates the lanthanides' contraction. In our r²SCAN tests against measured cells, insulators' volumes were typically 2% too large with Pr or Nd and 1 to 2% too small with Dy to Tm, against 0.5% too large with Y, La or Lu. Tm's empty 4f level may really lie below the conduction band, and narrow the gap.", "Promethium has no stable isotope, so this crystal is radioactive.", "The gap in r²SCAN+rVV10 is typically 20 to 30% too narrow, by our tests."], "structure": {"cell": {"a": 7.848, "b": 13.594, "c": 8.836, "beta": 107.23}, "sites": [["Rb", "2a", 0, 0, 0], ["Rb", "4g", 0, 0.3302, 0], ["Pm", "4h", 0, 0.1662, 0.5], ["Tm", "2d", 0, 0.5, 0.5], ["Te", "4i", 0.2442, 0, 0.705], ["Te", "8j", 0.23, 0.3378, 0.7036]], "relaxed_in": "r²SCAN+rVV10", "before_relaxation": {"source": "a calculated one from the Alexandria database", "space_group": "C2/m", "cell": {"a": 7.927, "b": 13.733, "c": 8.96, "beta": 107.17}, "sites": [["Rb", "2a", 0, 0, 0], ["Rb", "4g", 0, 0.3309, 0], ["Pm", "4h", 0, 0.1663, 0.5], ["Tm", "2d", 0, 0.5, 0.5], ["Te", "4i", 0.2427, 0, 0.7019], ["Te", "8j", 0.2294, 0.3376, 0.7011]]}}, "values": {"formation_energy_eV_per_atom": -1.651, "energy_above_hull_meV_per_atom": 2, "band_gap_eV": 1.55, "gap_is_direct": false, "least_direct_gap_eV": 2.12, "density_g_per_cm3": 5.46, "volume_Å3_per_atom": 37.52, "magnetic_order_without_4f_moments": "none", "dimensions_of_bonding": 3, "is_polar": false, "nearest_neighbours_Å": {"Tm–Te": 3.07, "Pm–Te": 3.16, "Rb–Te": 3.59}, "neighbours": {"Rb1": "6 Te (4 at 3.59 and 2 at 3.66 Å) [RbTe₆ octahedron, angles 76 to 104°]", "Rb2": "6 Te (2 at 3.60, 2 at 3.61 and 2 at 3.64 Å) [RbTe₆ octahedron, angles 75 to 103°]", "Pm": "6 Te at 3.16 Å [PmTe₆ octahedron, angles 85 to 93°]", "Tm": "6 Te (4 at 3.07 and 2 at 3.08 Å) [TmTe₆ octahedron]", "Te1": "1 Tm at 3.08 Å, 2 Pm at 3.16 Å and 3 Rb (2 at 3.61 and 1 at 3.66 Å)", "Te2": "1 Tm at 3.07 Å, 2 Pm at 3.16 Å and 3 Rb (1 at 3.59, 1 at 3.60 and 1 at 3.64 Å)"}, "lowest_mixture_of_other_formulas": [{"formula": "RbPmTe2", "space_group": "R-3m", "share_of_atoms": 0.667, "formation_energy_eV_per_atom": -1.67, "structure_is_by_analogy": true}, {"formula": "RbTmTe2", "space_group": "P6_3/mmc", "share_of_atoms": 0.333, "formation_energy_eV_per_atom": -1.619, "structure_is_by_analogy": true}], "energy_above_that_mixture_meV_per_atom": 2}, "notes_on_the_results": {"notes": ["Through its 6 Te, Pm shares edges with 3 Pm and 3 Tm. Through its 6 Te, Tm shares edges with 6 Pm. That count leaves out Rb.", "No moments survive from a start with parallel spins.", "The band gap is indirect, from Γ to the zone-boundary point k = (0, 1, 0). The least direct gap lies at a point near k = (0, 0.89, 0). The calculation leaves out spin–orbit coupling, which may narrow its gap. In our tests on 257 tellurides, it took 0.2 eV off the gap in the median, and up to 0.6. Here k is in the reciprocal axes of the conventional cell.", "A further run with spin–orbit coupling gave no result, since in it the electrons did not reach self-consistency."], "on_the_method": {"known_error": "On compounds with a large volume per atom in our tests, it missed measured formation enthalpies by 0.06 eV per atom and volumes by 1.7% on average. Its competing phases and elements may have used any of our builds. Put on one zero, their energies agreed within 0.13 meV per atom in nine of ten, but about one magnetic run in fifty ended in another state."}}, "run_times": {"relaxation_and_ground_state": ["The learned potential PET-OMat, first guess at the structure, which DFT may not use (12 atoms): 7 s on 4 vCPUs (AMD EPYC).", "Our DFT code, r²SCAN+rVV10 single point (12 atoms, 3×3×3 k-mesh, spin-polarised): 22 s on 4 vCPUs (Intel Xeon).", "Our DFT code, r²SCAN+rVV10 relaxation, 2 runs (12 atoms): 12 s (3×3×3 k-mesh, 5 steps) and 14 s (100 k-points, 2 steps) on 16 vCPUs (Intel Xeon).", "Our DFT code, r²SCAN+rVV10 single point with band energies, 3 runs (12 atoms, 3×3×3 k-mesh): from 10 s (bands at 39 k-points) to 15 s (bands at 66 k-points) on 16 vCPUs (Intel Xeon), summing to 37 s.", "Our DFT code, r²SCAN+rVV10 single point with band energies, 2 runs (12 atoms, 3×3×3 k-mesh, bands at 9 k-points): 21 s each on 4 vCPUs (Intel Xeon)."]}}